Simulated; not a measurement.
{"film": "Ir", "face": "Ir(111)", "precursor": "IrH(CO)4", "co_reactants": ["(CH3)3CNH2"], "about": "A calculated cycle of thermal atomic layer deposition (ALD), in growth on one face of the film itself, so it says nothing of nucleation on another material. Its values are calculated, and use a measurement only where they say so. The precursor and the process may never have been tried, and volatility wasn't calculated. * marks an adsorbed species, (g) a gas and (s) a solid. Formulas show which atoms are joined, and no multiple bonds.", "caveat": "In rev-vdW-DF2's tests of this slab with Cl, CO and an adatom, a finer k-mesh than the energies' moved an energy of adsorption by up to 0.02 eV (1.0%), a wider cell (where the site was the same) by 0.05 eV (2.3%), and more held layers by 0.06 eV (2.9%), where the percentages are of those energies' mean size.", "series": ["Thermal ALD on Ir(111) with (CH3)3CNH2, in which the metal's precursor changes", "Thermal ALD on Ir(111) from IrH(CO)4, in which the co-reactant changes", "Thermal ALD from IrH(CO)4 and (CH3)3CNH2, in which the film or its face changes"], "conditions": "IrH(CO)4 at 10 Pa for 2 s, then (CH3)3CNH2 at 100 Pa for 10 s, each followed by 5 s in vacuum.", "method": {"slab": "The slab was cut from the crystal at rev-vdW-DF2's lattice (a = 3.859 Å), and is 11.1 Å thick, with its lowest 67% of atoms held.", "dft": "Plane-wave PAW DFT in our DFT code. Each adsorbed fragment and each step was calculated alone on a slab about 11 to 14 Å wide. Learned potentials proposed poses and paths, and rev-vdW-DF2 gave the structures and the adsorbates' harmonic vibrations. r²SCAN+rVV10, optB88-vdW and RPBE are single points on those. optB88-vdW is close kin to rev-vdW-DF2, so their agreement shows little. RPBE has no dispersion, and can leave a molecule unbound on those structures, which acts as a false barrier to its landing, so its kinetics means little for bulky precursors.", "network": "The steps were listed by rule: the loss of each ligand, the scissions of small fragments, chosen transfers of H and of ligands, and the ways to volatile products. A step outside that list may be faster. A metal complex or silane that any of our cycles doses is taken only in the pose in which it lands, even where a step makes it on the face. Some have a form that is lower by 0.2 to about 2 eV, so such a step can be far too slow. A larger ligand breaks down only by the one or two routes that a rough search with the learned potential PET-MAD found easiest, and takes H in one order. That choice matters: for one Ru precursor, adding other cycles' carbon fragments cut the growth 7 to 600 times, and the precursor's own deposition thousands of times.", "rates": "Harmonic transition-state theory, on the adsorbates' own modes less a saddle's lowest, with those under 50 cm⁻¹ raised to that, and ideal gases with their full entropy. There's no tunnelling, and equivalent paths count once. Diffusion and a molecule's landing in its adsorbed state are assumed to have no barrier. An atom joins or leaves a solid, with no barrier, as a bare adatom. On a flat face a lone one usually lies well above the solid, so the last ligand may leave more easily at a real step or island. A metal atom can also do so with one of the face's O, as at a kink, and in a further run with one halogen. Either can give etching, which may or may not be real. Where DFT's layers of a compound film's own elements, or of Al or Zn, gather into islands, atoms also pass straight between those and the solids, which can speed etching as well as growth, though a step's values are a lone adatom's. Other atoms first have to leave theirs.", "simulation": "Our own mean-field rate equations, with 15 sites a nm² and nothing fitted to measurements, ran from the clean face for up to 100 cycles. Residues can go on building up for thousands, so even a growth that isn't marked as still changing may later fall, or stop. By-products never return, one with a metal, Si or B but no C or H leaves no faster than its vapour pressure in that functional allows (where it isn't also a reactant, and the calculated solids and 100 Pa of O2 can make it up; RPBE's is often many powers of ten above the others', and can give false etching), and the face keeps its structure. In a cycle, residues stay on top and block the face, and a solid that their chemical potentials favour is only noted. The precursor was also run by itself, on the steps that all its cycles on this face share, and once more with its metal's carbides, nitrides, oxides and phosphides free to grow and one atomic layer of the film within reach. Any carbon of its own can also become graphite, with no barrier, in a third such run, and in no other. In those three its own O, and its N except on a nitride, are crowded as its other fragments are. No other solid has a surface of its own, so the model can miss the growth of an oxide that ends a real window. The cycles ended sooner only where they repeated exactly, or were very slow to integrate. Any others are marked as still changing if their deposit varied by over 5% plus 0.005 atoms a nm² in the last 30, unless they swing. A swing's mean can depend on the time steps. Bare foreign adatoms that are under 1e-20 a site name no solid, unless the face also holds islands of them, or bare carbon chains.", "crowding": "A fragment's binding weakens as in DFT's layers of it, or of one with the same two or more atoms other than H, and steeply beyond the densest, which a small cell can make too sharp for a large ligand. Any other, and NH3, is raised by the layer's spreading pressure times its van der Waals footprint, and if it's volatile by at most its binding. Any attraction in DFT's layers is left out, unless single atoms gather into islands. A gas with a calculated vapour pressure counts as volatile above 1e-4 Pa, a sharp switch that can itself start or stop the growth. Only this cycle's own layers lend their curves, so another cycle on this face may crowd the same fragment differently. A molecule that may lie on top of the layer takes almost no room, so one that evaporates slowly can pile up past a layer. A metal complex's saddle is raised as its reactants are, and any other by the mean of its two sides. There are no hydrogen bonds between unlike species, so NH3 and H2O are hindered too much. In 5678 of our rev-vdW-DF2 calculations of a fragment or a saddle in a layer of another, made after this rule was chosen, the mean rise was 0.52 eV, and 0.80 eV by this rule, whose mean error was 0.50 eV (77% of the rises' mean size). 40% of those layers were of O, CO, Cl or F, and 75% on pure metals. A full layer can jam, since a step's products need their whole size in it, which can give a false lack of growth. Growth can be very sensitive to those sizes: making one residue 7% smaller cut one cycle's a hundredfold, and giving fragments that differ only in H their own sizes, in place of one, moved some onsets by over 200 K, in several functionals alike. The model also assumes that H crowds only H, that bare metal atoms crowd only each other, that a co-reactant's own O, N, halogen, Si, B, Al or Zn species crowd only each other (but for O beside a halide or oxide precursor), and that all the rest crowd each other. In DFT's layers those groups do crowd each other. The assumption stands in for a real layer's defects and for reactions on top of it, so the groups' amounts can add up to more than a real face holds. One further run has a single group. Where a layer was calculated in two cells, and its lone fragment binds more strongly in the wider one than in the narrower, that gain is left out, as is any smaller repulsion."}, "checks_against_measurements": ["This model missed our pass mark against published processes (70% of each outcome right, and temperatures within 50 K, better than guessing their median and 75% in order). So did an earlier version, whose cases guided its changes. It ran at its own doses, on flat faces, and is fitted to no case, but wasn't built blind to any. Growth counted, self-limited or not, at any temperature that the paper tried, unless one foreign solid stayed favoured. The figures are rev-vdW-DF2's. Its new cases are too few for a pass. Of 6 processes that grew the metal, it grew it in 3, but all of those are just old cases with one more dose. In 6 that grew an oxide or a nitride, it grew no metal, but nothing else either. For 7 precursors, its temperatures of decomposition were a mean 219 K from the published ones (42% of the absolute temperature; +162 K with its sign), or 120 K (23%; +40 K) if their carbon can become graphite, against 85 K for guessing their median. Many of the published ones are only upper bounds, and one is disputed. On the old cases, which are no test of the changes, it grew the metal in 19 of the 24 that did (RPBE in 4, and rev-vdW-DF2 in 2 if every adsorbate crowds every other), and wrongly in 3 of the 11 that didn't. It was off by 78 K (16%; +58 K) in 18 lowest reported temperatures of growth, against 47 K for guessing, and by 267 K (50%; +255 K) in 8 of decomposition, or 126 K (24%; +37 K) with graphite, against 86 K. Temperatures outside 50 to 650 °C count as those ends, and without graphite 9 of the 15 precursors didn't decompose below 650 °C. Most of the processes that grew the metal burn the ligands of Ru, Rh or Ir, and none confirms the model's growth from a chloride, or of a silicide or an aluminide.", "Against the tabulated enthalpies of 26 whole reactions of 12 precursors (halides, carbonyls and RuO₄), for each molecule of precursor, the mean absolute error was 1.57 eV (47% of the mean size) in rev-vdW-DF2, 1.59 (47%) in r²SCAN+rVV10, 1.94 (57%) in optB88-vdW and 1.76 (52%) in RPBE. Every one was too far uphill in every method, so the methods' spread doesn't show this error. VASP repeated three of them in all but RPBE, and was a further 0.05 to 0.36 eV uphill (2% to 13% of the error). In rev-vdW-DF2, 93 differences between them of over 0.3 eV (5.1 on average) were 15% off, and 95% had the right sign. So rev-vdW-DF2 missed our pass mark (0.5 eV and 15%). For 3 that burn two precursors' ligands, the mean absolute error was 5.53 eV (8.9% of the mean size) in rev-vdW-DF2, 4.46 (7.1%) in r²SCAN+rVV10, 5.67 (9.1%) in optB88-vdW and 4.88 (7.8%) in RPBE. So rev-vdW-DF2 missed our pass mark (the same).", "Against 15 barriers of small molecules on Ru, Rh, Ir and NiAl, derived from measurements (three are those of functionals that match molecular beams, one of them RPBE), the mean absolute error was 0.41 eV (46% of the mean size) in rev-vdW-DF2, 0.50 (55%) in r²SCAN+rVV10, 0.35 (39%) in optB88-vdW and 0.16 (18%) in RPBE. On average rev-vdW-DF2 put the 7 from the gas 0.56 eV (77%) too low, the 5 splittings on the surface 0.29 eV (31%) too low and the 3 recombinations 0.28 eV (22%) too high. In rev-vdW-DF2, 29 differences between them of over 0.2 eV (0.87 on average) were 58% off, and 86% had the right sign. So rev-vdW-DF2 missed our pass mark (0.2 eV and 25%, with differences under 50% off and 85% right in sign). RPBE met it. Trends between faces are barely tested. No measured case had a halogen, a precursor or a large ligand, or was on Mo or a silicide.", "Against 9 binding energies of H, O and small molecules on Ru, Rh and Ir, derived from measurements, the mean absolute error was 0.33 eV (29% of the mean size) in rev-vdW-DF2, 0.49 (43%) in r²SCAN+rVV10, 0.33 (29%) in optB88-vdW and 0.29 (25%) in RPBE. In rev-vdW-DF2, all of them were too strong. RPBE's error is mostly that of NH₃ and two alkanes, which it binds too weakly or not at all. In rev-vdW-DF2, 7 differences between them of over 0.2 eV (0.61 on average) were 25% off, and 100% had the right sign. So rev-vdW-DF2 missed our pass mark (0.2 eV and 25%, with differences under 50% off and 85% right in sign). Trends between faces are barely tested. No measured case had a halogen, a precursor or a large ligand, or was on Mo or a compound."], "this_network": {"fragments": 81, "steps": {"with a saddle": 131, "with no saddle on their lowest proposed path": 2, "with an estimated top": 2, "dropped, since a fragment of theirs falls apart by itself": 1}, "layers": 16}, "how_steps_are_given": "Each functional's list is the reaction energy and the barrier (electronic, in eV), and log10 of the rate constant per second at 200, 300 and 400 °C. All are for the bare face, and count from reactants that lie apart, so crowding changes them. A rate is the constant times each reactant's coverage, and a landing's is for one site at its dose's pressure. The bonds and the prefactor are rev-vdW-DF2's, and the prefactor goes with the electronic barrier at 300 °C. The lists of fastest steps rank only scissions, chosen transfers and desorption, and not additions or most other reverse steps, which may be faster.", "cycle": {"simulation": "rev-vdW-DF2's at 75 °C", "outcome": "unlimited growth", "its last cycle's balance for each Ir atom, to two figures, without traces but with side reactions, which an endless supply of gas can make huge": "IrH(CO)4(g) → Ir(s) + 4 CO(g) + 0.5 H2(g)", "route": "One closed route along that cycle's net flows, for one unit of Ir. Others run beside it, so its net reaction needn't be the balance. On balance this route takes up no (CH3)3CNH2.", "net": {"reaction": "IrH(CO)4(g) → Ir(s) + 4 CO(g) + 1/2 H2(g)", "electronic energy, and free energy at 200, 300 and 400 °C with each gas at 1 bar, in eV": {"rev-vdW-DF2": [2.59, 0.12, -0.35, -0.81], "r²SCAN+rVV10": [2.79, 0.32, -0.15, -0.61], "optB88-vdW": [2.49, 0.02, -0.45, -0.91], "RPBE": [2.6, 0.12, -0.34, -0.81]}, "agreement": "The functionals agree on the sign at 300 °C, where they differ by up to 0.30 eV, or 93% of its mean size.", "by_other_methods": {"about": "Enthalpy at 298 K, partly from measurement. The gases and the solid's free atoms are in each method, in Gaussians, with rev-vdW-DF2's vibrations. The atoms condense by their elements' measured enthalpies of sublimation (CRC Handbook, 2000), and a compound forms from its elements in rev-vdW-DF2. It has no spin–orbit coupling, whose lowering of a heavy atom would put deposition further downhill. No rate or simulation uses it. Against the tabulated enthalpies of 12 reductions of gaseous halides and oxides by H₂, the mean absolute error was 0.46 eV (20% of the mean size) in ωB97M-V, 0.55 (23%) in ωB97M(2) and 0.35 (15%) in CCSD(T). So ωB97M-V missed our pass mark (0.5 eV and 15%). On the 26 reactions by which the slabs' methods were checked, the mean absolute error was 0.72 eV (21% of the mean size) in ωB97M-V, 0.85 (25%) in ωB97M(2) and 0.32 (9.4%) in CCSD(T). On the 3 that burn ligands, the mean absolute error was 1.68 eV (2.7% of the mean size) in ωB97M-V, 1.68 (2.7%) in ωB97M(2) and 0.32 (2.1%) in CCSD(T) (on the 1 that gave a value). No scored case had Rh or Ir.", "enthalpy_at_25_°C_eV": {"CCSD(T)": 1.64, "ωB97M-V": 1.5, "ωB97M(2)": 2.29}}}, "doses": [{"dose": "IrH(CO)4", "sum": "IrH(CO)4(g) → Ir(s) + 4 CO(g) + 1/2 H2(g)", "steps": [{"step": "IrH(CO)4(g) → IrH(CO)2* + 2 CO*", "note": "No minimum was found for IrH(CO)4*, whose pieces stand for it.", "rev-vdW-DF2": [-4.91, 0.0, 3.7, 3.6, 3.6], "r²SCAN+rVV10": [-5.63, 0.0, 3.7, 3.6, 3.6], "optB88-vdW": [-4.89, 0.0, 3.7, 3.6, 3.6], "RPBE": [-3.58, 0.0, 3.7, 3.6, 3.6]}, {"step": "IrH(CO)2* + CO* → IrH(CO)3*", "rev-vdW-DF2": [0.48, 0.5, 7.1, 8.0, 8.7], "r²SCAN+rVV10": [0.54, 0.56, 6.4, 7.5, 8.2], "optB88-vdW": [0.51, 0.51, 7.0, 8.0, 8.6], "RPBE": [0.57, 0.57, 6.4, 7.4, 8.2], "bonds_at_the_saddle": "Ir–C 2.43 Å", "log10_prefactor": 12.4}, {"step": "IrH(CO)3* → Ir(CO)3* + H*", "rev-vdW-DF2": [-0.15, 0.12, 12.3, 12.5, 12.7], "r²SCAN+rVV10": [-0.14, 0.14, 12.1, 12.3, 12.5], "optB88-vdW": [-0.17, 0.12, 12.3, 12.5, 12.6], "RPBE": [-0.15, 0.12, 12.3, 12.5, 12.7], "bonds_at_the_saddle": "Ir–H 2.63 Å", "log10_prefactor": 13.6}, {"step": "Ir(CO)3* → Ir(CO)2* + CO*", "rev-vdW-DF2": [-0.28, 0.08, 12.1, 12.2, 12.3], "r²SCAN+rVV10": [-0.33, 0.08, 12.0, 12.2, 12.3], "optB88-vdW": [-0.31, 0.05, 12.4, 12.5, 12.6], "RPBE": [-0.39, 0.05, 12.4, 12.5, 12.6], "bonds_at_the_saddle": "Ir–C 2.45 Å", "log10_prefactor": 12.9}, {"step": "Ir(CO)2* → Ir(CO)* + CO*", "rev-vdW-DF2": [-0.04, 0.29, 9.3, 9.8, 10.2], "r²SCAN+rVV10": [-0.11, 0.22, 10.0, 10.4, 10.7], "optB88-vdW": [-0.03, 0.3, 9.2, 9.7, 10.1], "RPBE": [0.04, 0.43, 7.8, 8.6, 9.2], "bonds_at_the_saddle": "Ir–C 2.98 Å", "log10_prefactor": 12.4}, {"step": "Ir(CO)* → Ir* + CO*", "rev-vdW-DF2": [0.11, 0.48, 7.4, 8.2, 8.8], "r²SCAN+rVV10": [0.08, 0.45, 7.6, 8.4, 9.0], "optB88-vdW": [0.12, 0.52, 6.9, 7.9, 8.5], "RPBE": [0.26, 0.73, 4.7, 6.0, 7.0], "bonds_at_the_saddle": "Ir–C 2.27 Å", "log10_prefactor": 12.4}, {"step": "CO* → CO(g)", "times": "4", "rev-vdW-DF2": [2.18, 2.18, -6.5, -2.7, 0.0], "r²SCAN+rVV10": [2.43, 2.43, -9.2, -4.8, -1.8], "optB88-vdW": [2.13, 2.13, -6.0, -2.3, 0.4], "RPBE": [1.8, 1.8, -2.5, 0.7, 2.9], "log10_prefactor": 16.5}, {"step": "2 H* → H2*", "times": "1/2", "rev-vdW-DF2": [0.96, 1.01, 4.0, 6.0, 7.3], "r²SCAN+rVV10": [1.18, 1.19, 2.2, 4.4, 6.0], "optB88-vdW": [0.88, 0.95, 4.7, 6.5, 7.8], "RPBE": [0.77, 0.93, 4.9, 6.7, 7.9], "bonds_at_the_saddle": "H–H 0.76 Å", "log10_prefactor": 14.9}, {"step": "H2* → H2(g)", "times": "1/2", "rev-vdW-DF2": [0.05, 0.05, 11.1, 11.0, 11.0], "r²SCAN+rVV10": [0.06, 0.06, 11.0, 10.9, 10.9], "optB88-vdW": [0.06, 0.06, 11.0, 10.9, 10.9], "RPBE": [-0.02, 0.0, 11.8, 11.6, 11.5], "log10_prefactor": 11.4}, {"step": "Ir* → Ir(s)", "reaction_energy_eV": {"rev-vdW-DF2": -1.83, "r²SCAN+rVV10": -1.93, "optB88-vdW": -1.73, "RPBE": -1.72}}]}]}, "competing_reactions": {"fastest_steps_of_each_reactant_and_ligand": {"(CH3)3CNH2*": [{"step": "(CH3)3CNH2* → CH3C(CH2)(CH3)NH2* + H*", "rev-vdW-DF2": [-0.23, 0.63, 7.0, 8.0, 8.7], "r²SCAN+rVV10": [-0.35, 0.56, 7.8, 8.6, 9.2], "optB88-vdW": [-0.16, 0.75, 5.7, 6.9, 7.8], "RPBE": [0.06, 0.9, 4.2, 5.7, 6.7], "bonds_at_the_saddle": "C–H 1.48 Å", "log10_prefactor": 13.5}, {"step": "(CH3)3CNH2* → (CH3)3CNH2(g)", "rev-vdW-DF2": [1.57, 1.57, 1.7, 4.4, 6.3], "r²SCAN+rVV10": [1.83, 1.83, -1.1, 2.1, 4.4], "optB88-vdW": [1.62, 1.62, 1.2, 4.0, 6.0], "RPBE": [0.43, 0.43, 13.0, 13.1, 13.1], "log10_prefactor": 18.2}], "CO*": [{"step": "CO* → CO(g)", "values": "as above"}, {"step": "CO* → C* + O*", "rev-vdW-DF2": [1.25, 3.12, -20.5, -14.8, -10.8], "r²SCAN+rVV10": [1.18, 3.24, -21.8, -15.9, -11.8], "optB88-vdW": [1.36, 3.23, -21.7, -15.8, -11.7], "RPBE": [1.66, 3.49, -24.5, -18.1, -13.6], "bonds_at_the_saddle": "C–O 1.82 Å", "log10_prefactor": 12.6}]}, "the_precursor_alone": {"about": "One dose and purge of the precursor on the clean face at 400 °C, in rev-vdW-DF2's simulation.", "gases_given_off_less_taken_up_per_nm2": {"CO(g)": 460000, "IrH(CO)4(g)": -120000, "H2(g)": 58000}, "left_on_each_nm2": {}, "one_of_its_routes": "IrH(CO)4(g) → Ir(s) + 4 CO(g) + 1/2 H2(g)", "steps": [{"step": "IrH(CO)4(g) → IrH(CO)2* + 2 CO*", "values": "as above"}, {"step": "IrH(CO)2* → Ir(CO)2* + H*", "rev-vdW-DF2": [0.05, 0.18, 10.9, 11.2, 11.4], "r²SCAN+rVV10": [0.06, 0.18, 10.9, 11.1, 11.4], "optB88-vdW": [0.02, 0.2, 10.7, 11.0, 11.2], "RPBE": [0.03, 0.31, 9.5, 10.0, 10.4], "bonds_at_the_saddle": "Ir–H 2.36 Å", "log10_prefactor": 12.8}, {"step": "Ir(CO)2* → Ir(CO)* + CO*", "values": "as above"}, {"step": "Ir(CO)* → Ir* + CO*", "values": "as above"}, {"step": "CO* → CO(g)", "times": "4", "values": "as above"}, {"step": "2 H* → H2*", "times": "1/2", "values": "as above"}, {"step": "H2* → H2(g)", "times": "1/2", "values": "as above"}, {"step": "Ir* → Ir(s)", "values": "as above"}]}, "by_thermodynamics": {"about": "Each reactant's most favourable overall reaction by itself or with the film, whatever its rate, among the calculated solids and this network's gases, by rev-vdW-DF2's free energy at 300 °C.", "IrH(CO)4": {"reaction": "IrH(CO)4(g) → Ir(s) + 7/4 C(s) + 2 CO2(g) + 1/4 CH4(g)", "electronic energy, and free energy at 200, 300 and 400 °C with each gas at 1 bar, in eV": {"rev-vdW-DF2": [-2.73, -2.99, -3.06, -3.13], "r²SCAN+rVV10": [-2.81, -3.07, -3.14, -3.21], "optB88-vdW": [-2.6, -2.86, -2.94, -3.01], "RPBE": [-2.0, -2.26, -2.33, -2.4]}, "agreement": "The functionals agree on the sign at 300 °C, where they differ by up to 0.81 eV, or 28% of its mean size."}, "(CH3)3CNH2": {"reaction": "(CH3)3CNH2(g) → 5/4 C(s) + 1/2 N2(g) + 11/4 CH4(g)", "electronic energy, and free energy at 200, 300 and 400 °C with each gas at 1 bar, in eV": {"rev-vdW-DF2": [-0.53, -2.19, -2.48, -2.77], "r²SCAN+rVV10": [-0.49, -2.15, -2.44, -2.73], "optB88-vdW": [-0.62, -2.29, -2.58, -2.87], "RPBE": [-0.92, -2.58, -2.88, -3.17]}, "agreement": "The functionals agree on the sign at 300 °C, where they differ by up to 0.44 eV, or 17% of its mean size."}}, "decomposition_in_the_gas": {"method": "Single points in Gaussian bases in our DFT code, on PBE0-D3(BJ) structures, for the single steps that a search with the learned potential OrbMol-v2 found likeliest. Saddles have transition-state theory's rates, and bonds that break without one a ceiling, from rejoining at every collision. The rates are for 10 Pa of the vapour in 100 Pa of N2, and are forward ones alone, so less is lost where the products rejoin. Surfaces, chains and routes of several steps aren't counted, and can be far faster. Against 5 measured rates of silanes' and aluminium alkyls' eliminations at high pressure, the rates were off by a mean factor of 18.1 in ωB97M-V, 19.8 in PBE0-D3(BJ) and 86.0 in r²SCAN-D4. As free-energy barriers, in ωB97M-V, 8 differences between them of over 0.2 eV (0.68 on average) were 29% off, and 100% had the right sign. So ωB97M-V missed our pass mark (tenfold, with differences under 50% off and 85% right in sign). No transition metal's rate was checked, nor the slowing at low pressure. These rates aren't in the simulation.", "IrH(CO)4": {"fastest_at_400_°C": "IrH(CO)4 → IrH(CO)3 + CO", "log10 of a ceiling on the calculated channels' forward rate per second at 200, 300 and 400 °C": {"ωB97M-V": [4.3, 5.4, 6.0], "PBE0-D3(BJ)": [3.1, 4.5, 5.4], "r²SCAN-D4": [2.6, 4.2, 5.2], "ωB97M(2)": [3.8, 5.0, 5.8], "CCSD(T)": [4.7, 5.6, 6.1]}}, "(CH3)3CNH2": {"fastest_at_400_°C": "(CH3)3CNH2 → CH3C(CH3)NH2 + CH3", "log10 of a ceiling on the calculated channels' forward rate per second at 200, 300 and 400 °C": {"ωB97M-V": [-17.9, -11.6, -7.0], "PBE0-D3(BJ)": [-16.1, -9.9, -5.6], "r²SCAN-D4": [-13.8, -7.9, -3.9], "ωB97M(2)": [-18.6, -12.3, -7.6], "CCSD(T)": [-18.3, -11.8, -7.1]}}}}, "simulated_growth": {"about": "Simulated every 25 °C. Growth is the metal's atoms a nm² in the last cycle, and counts from 0.15. It's unlimited, as in chemical vapour deposition, if it's over 30 or if a dose of the precursor by itself still deposits over a quarter as much after 200 to 1,900 s of it, on the shared steps, which lack any traps or routes that this cycle's add. That deposit may then still be changing, by tenfold or more. What one reactant deposits otherwise is named at about that share, and etching is a net loss of the metal. Such rates assume an endless supply of gas. Self-limited growth needn't be saturated, since the cycle may clear the residues that stop a reactant by itself. A window is where growth is self-limited, the metal's share of the deposit is within 9 at.% of the film's, the precursor doesn't go on depositing with its residues, and no foreign solid is named. One is named only if it's favoured at the end of every dose (in unlimited growth, of the precursor's), among the elements and the incomplete set of compounds, nearly all binary, that were calculated. The face also has to hold over one atom a nm² of each of its foreign elements, even if only in whole ligands, so a solid may be favoured within a window too. Of several, the one that gains most for each of its atoms is named, though another may be more stable. All four functionals put every checked deposition from a halide, a carbonyl or RuO4 too far uphill, by about half of its enthalpy's mean size, so a lack of growth, or etching, may be false even where they agree.", "doubt": "The precursor's carbon has no sink in the model's main runs, so any that stays shuts the face, and limits the growth by assumption. A lack of deposition by the precursor alone, or a window's upper end, is therefore no sign that it's stable. In the other limit, if its carbon can also become graphite with no barrier, which may be too easy, the precursor alone first goes on depositing at 75 °C in rev-vdW-DF2. Only bare C atoms and chains become graphite, so any other fragments can jam the face, and delay that by over 100 K.", "rev-vdW-DF2": {"outcomes": {"50 °C": "no growth of Ir", "75 °C": "unlimited growth", "100 to 650 °C": "unlimited growth, with solid C favoured"}, "°C": [100, 150, 200, 250, 300, 350, 400], "Ir in a cycle": [4.2, 30, 850, 10000, 70000, 120000, 120000], "Ir from the precursor alone, with no sink for its carbon": [3.6, 88, 1800, 20000, 120000, 120000, 120000], "Ir from the precursor alone, if its residues can form solids, and its carbon graphite, with no barrier": [3.6, 88, 1800, 20000, 120000, 120000, 120000], "C left in broken ligands by its first dose": [0, 0, 0, 0, 0, 0, 0], "at_50_°C_where_the_cycles_give_no_growth": {"left_on_each_nm2": {"Ir(CO)3*": 3.0, "H*": 0.59, "CO*": 0.33}, "most_limiting_step": "CO* → CO(g), in the dose and purge of IrH(CO)4. Its barrier on the bare face is 2.18 eV. Made ten times faster both ways, it raises the growth a few cycles later from 0.1 to 0.42, the most of 5 tried that pile up no residue. Over the last 20 of 200 more cycles the mean growth is 0.42 with that haste, and 0.1 without."}}, "r²SCAN+rVV10": {"outcomes": {"50 to 75 °C": "no growth of Ir", "100 to 650 °C": "unlimited growth, with solid C favoured"}, "°C": [100, 150, 200, 250, 300, 350, 400], "Ir in a cycle": [0.46, 4.5, 120, 2200, 16000, 98000, 120000], "Ir from the precursor alone, with no sink for its carbon": [1.9, 15, 310, 4200, 34000, 120000, 120000], "Ir from the precursor alone, if its residues can form solids, and its carbon graphite, with no barrier": [1.9, 15, 310, 4200, 34000, 120000, 120000], "still_changing_in_the_last_cycle": "100 to 125 °C", "C left in broken ligands by its first dose": [0, 0, 0, 0, 0, 0, 0], "at_75_°C_where_the_cycles_give_no_growth": {"left_on_each_nm2": {"Ir(CO)3*": 2.8, "H*": 2.5, "CO*": 0.91, "IrH(CO)3*": 0.071}, "most_limiting_step": "CO* → CO(g), in the dose and purge of IrH(CO)4. Its barrier on the bare face is 2.43 eV. Made ten times faster both ways, it raises the growth a few cycles later from 0.091 to 0.5, the most of 5 tried that pile up no residue. Over the last 20 of 200 more cycles the mean growth is 1.4 with that haste, and 0.091 without."}}, "optB88-vdW": {"outcomes": {"50 °C": "no growth of Ir", "75 °C": "unlimited growth", "100 to 650 °C": "unlimited growth, with solid C favoured"}, "°C": [100, 150, 200, 250, 300, 350, 400], "Ir in a cycle": [6.5, 40, 1200, 13000, 90000, 120000, 120000], "Ir from the precursor alone, with no sink for its carbon": [6.0, 160, 3100, 32000, 130000, 120000, 120000], "Ir from the precursor alone, if its residues can form solids, and its carbon graphite, with no barrier": [6.0, 160, 3100, 32000, 130000, 120000, 120000], "C left in broken ligands by its first dose": [0, 0, 0, 0, 0, 0, 0], "at_50_°C_where_the_cycles_give_no_growth": {"left_on_each_nm2": {"Ir(CO)3*": 2.8, "CO*": 0.44, "Ir(CO)2*": 0.2, "H*": 0.2}, "most_limiting_step": "CO* → CO(g), in the dose and purge of IrH(CO)4. Its barrier on the bare face is 2.13 eV. Made ten times faster both ways, it raises the growth a few cycles later from 0.15 to 0.71, the most of 5 tried that pile up no residue. Over the last 20 of 200 more cycles the mean growth is 0.71 with that haste, and 0.15 without."}}, "RPBE": {"outcomes": {"50 °C": "no growth of Ir", "75 to 100 °C": "unlimited growth", "125 to 650 °C": "unlimited growth, with solid C favoured"}, "°C": [100, 150, 200, 250, 300, 350, 400], "Ir in a cycle": [5.0, 110, 2100, 23000, 120000, 120000, 120000], "Ir from the precursor alone, with no sink for its carbon": [3.5, 110, 2100, 23000, 120000, 120000, 120000], "Ir from the precursor alone, if its residues can form solids, and its carbon graphite, with no barrier": [3.5, 110, 2100, 23000, 120000, 120000, 120000], "C left in broken ligands by its first dose": [0, 0, 0, 0, 0, 0, 0], "at_50_°C_where_the_cycles_give_no_growth": {"left_on_each_nm2": {"Ir(CO)2*": 3.7, "H*": 0.08, "CO*": 0.053}, "most_limiting_step": "Ir(CO)* → Ir* + CO*, in the dose and purge of IrH(CO)4. Its barrier on the bare face is 0.73 eV. Made ten times faster both ways, it raises the growth a few cycles later from 0.058 to 0.18, the most of 6 tried that pile up no residue. Over the last 20 of 200 more cycles the mean growth is 0.18 with that haste, and 0.058 without. It makes a bare adatom, which real growth may not need."}}, "rev-vdW-DF2, if every adsorbate crowds every other": {"50 °C": "no growth of Ir", "75 to 125 °C": "unlimited growth", "150 to 650 °C": "unlimited growth, with solid C favoured"}}, "one_simulated_cycle": {"about": "Cycle 100 of rev-vdW-DF2's simulation at 75 °C, on each nm². Only the largest amounts are given.", "doses": [{"dose": "IrH(CO)4", "gases_given_off_less_taken_up": {"CO(g)": 5.5, "IrH(CO)4(g)": -1.4, "H2(g)": 0.52}, "left_after_its_purge": {"Ir(CO)3*": 2.4, "CO*": 1.9, "H*": 0.6, "Ir(CO)2*": 0.056}}, {"dose": "(CH3)3CNH2", "gases_given_off_less_taken_up": {"H2(g)": 0.17, "CO(g)": 0.0078}, "left_after_its_purge": {"CO*": 3.8, "Ir(CO)3*": 1.8, "H*": 0.26}}]}, "simulated_window_up_to_400_°C": {"rev-vdW-DF2": "none", "r²SCAN+rVV10": "none", "optB88-vdW": "none", "RPBE": "none", "agreement": "No functional has one.", "rev-vdW-DF2, if every adsorbate crowds every other": "none", "solids_within_a_cycle": "At 75 °C rev-vdW-DF2 favours solid C after (CH3)3CNH2, by 0.28 eV an atom. The model keeps such atoms on top, for another dose to remove, so a real film may be less pure, or that solid."}}